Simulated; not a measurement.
{"formula": "Fr2NaGaCl6", "space_group": "Fm-3m", "property": "electric field gradients and quadrupole couplings", "method": {"name": "r²SCAN+rVV10", "program": "dft", "known_error": "In our tests on 74 crystals, 83 quadrupole couplings of various elements lay typically 10% from the measured ones, and within 25% four times in five, though small ones can be far off."}, "notes": ["The gradients are for atoms at rest. Vzz is the tensor's principal value of largest size. A coupling is the size of eQVzz/h, for the isotope's tabulated quadrupole moment Q (Stone, IAEA, INDC(NDS)-0833, 2021).", "The values leave out spin–orbit coupling.", "The remaining notes are on the crystal's structure and ground state.", "Nearly all the compounds of Fr from which the hull is built are copies of like elements' compounds, so a missing competing phase is likelier than usual.", "The gap of a halide in r²SCAN+rVV10 is typically 25 to 35% too narrow, by our tests."], "structure": {"cell": {"a": 10.334}, "sites": [["Fr", "8c", 0.25, 0.25, 0.25], ["Na", "4a", 0, 0, 0], ["Ga", "4b", 0.5, 0.5, 0.5], ["Cl", "24e", 0.2692, 0, 0]], "relaxed_in": "r²SCAN+rVV10", "starting_structure": "a guess, made by putting other elements into another crystal's structure, with its cell estimated from like compounds, by learned potentials and a fit to DFT's volumes"}, "values": {"sites": {"Fr": {"Vzz_1e21_V_per_m2": 0.0}, "Na": {"Vzz_1e21_V_per_m2": 0.0}, "Ga": {"Vzz_1e21_V_per_m2": 0.0}, "Cl": {"Vzz_1e21_V_per_m2": 14.0, "asymmetry": 0.0, "Vzz_axis": "along ⟨100⟩ (towards a neighbouring Ga)", "isotope": "35Cl", "quadrupole_coupling_size_MHz": 27.7, "highest_NQR_line_MHz": 13.8}}}, "ground_state": {"method": "r²SCAN+rVV10", "program": "dft", "energy_above_hull_meV_per_atom": 10, "magnetic_order": "none"}, "notes_on_the_results": {"notes": ["Among the atoms of Cl, Vzz lies along 3 different directions.", "By Löwdin's projections, Cl's p orbital along the axis of Vzz holds 1.69 electrons, and the two across it 1.94 each on average. These counts move charge from anions to cations, so they compare only between sites with like neighbours, and to about 0.03 electron. In our tests such counts followed large changes of a gradient, but not always those of about 10%."]}, "run_times": {"this_property": ["r²SCAN+rVV10 single point with electric field gradients (10 atoms, 5×5×5 k-mesh): 20 s on 4 vCPUs (Intel Xeon).", "r²SCAN+rVV10 single point (10 atoms, 5×5×5 k-mesh): 25 s on 4 vCPUs (Intel Xeon).", "Together these used 3.0 vCPU-minutes."]}}